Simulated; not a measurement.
{"formula": "VNi3", "space_group": "I4/mmm", "property": "relaxed structure and ground state", "method": {"name": "HSEsol", "program": "dft", "in_general": "The crystal is relaxed with density functional theory in a plane-wave PAW code, using HSEsol, a hybrid of PBEsol with a quarter of exact exchange at short range, with spin. DFT starts from a learned potential's guess (PET-MAD or PET-OMat) where that lies near the starting structure, and from the starting structure too where the guess goes far. A few collinear magnetic orders are tried wherever a moment survives, and the relaxation keeps the starting symmetry unless such an order lowers it. All this is at 0 K, for perfectly ordered crystals, without zero-point energy, spin–orbit coupling, a Hubbard U or long-range dispersion forces. Here r²SCAN relaxes each crystal first and searches its magnetic orders. HSEsol then relaxes it again on a coarser k-mesh, and its energy is corrected to the usual mesh by the change that r²SCAN shows between the two. In HSE06, where we tested it, that leaves an error of about 2 meV per atom in an insulator, and up to 20 in a metal. Where both functionals give a crystal no moments and a gap of over 0.15 eV, and r²SCAN shows that the coarser mesh displaces its structure, that is corrected in the same way.", "caveats": ["Elemental Ni's magnetic order and energy are in doubt, since its d orbitals have several states. In our tests in HSE06, a ferromagnet of lower symmetry lay 0.05 eV per atom below the cubic one that was compared.", "HSEsol keeps HSE06's screening length, which HSE06's authors chose partly by its agreement with 13 solids' measured band gaps."]}, "notes": ["HSEsol began from r²SCAN's result, and ran on a coarser k-mesh. Its energy is corrected to the usual mesh by the change that r²SCAN shows between the two, which in a metal leaves it uncertain by 5 to 20 meV per atom.", "Elemental Ni's magnetic order and energy are in doubt, since its d orbitals have several states. In our tests in HSE06, a ferromagnet of lower symmetry lay 0.05 eV per atom below the cubic one that was compared."], "caution": "Some of these results are doubtful; see the notes after them.", "values": {"volume_Å3_per_atom": 10.54, "density_g_per_cm3": 8.95, "formation_energy_eV_per_atom": -0.163, "band_gap_eV": 0.0, "magnetic_order": "ferrimagnetic", "net_spin_moment_μB_per_formula_unit": 0.39, "largest_atomic_spin_moment_μB": 0.59}, "structure": {"cell": {"a": 3.45, "c": 7.081}, "sites": [["V", "2a", 0, 0, 0], ["Ni", "2b", 0, 0, 0.5], ["Ni", "4d", 0, 0.5, 0.25]], "relaxed_in": "HSEsol", "starting_structure": "a measured one from the Crystallography Open Database", "before_relaxation": {"space_group": "I4/mmm", "cell": {"a": 3.54, "c": 7.22}, "sites": [["V", "2a", 0, 0, 0], ["Ni", "2b", 0, 0, 0.5], ["Ni", "4d", 0, 0.5, 0.25]]}}, "measured": ["Measured at an unlisted temperature: a = 3.540 Å and c = 7.220 Å (High Temp. Alloys: Theory Des., Conf. Proc., page 115, 1984; COD 1537762). The relaxed volume is 6.8% smaller."], "notes_on_the_results": {"notes": ["Relaxed VNi₃: space group I4/mmm, 4 atoms in the primitive cell, 10.54 Å³ per atom, 8.95 g/cm³", "Neighbours: V has 12 Ni (4 at 2.44 and 8 at 2.47 Å) [cuboctahedron]. Ni1 has 4 V at 2.44 Å and 8 Ni at 2.47 Å [cuboctahedron]. Ni2 has 8 Ni (4 at 2.44 and 4 at 2.47 Å) and 4 V at 2.47 Å [cuboctahedron]. The shortest V–V distance is 3.45 Å.", "Formation energy: −0.163 eV per atom, from bcc V (space group Im-3m, ferromagnetic in the lowest state that our search found in HSEsol, unlike the real metal) and ferromagnetic fcc Ni (space group Fm-3m).", "Magnetism: ferrimagnetic, with a net moment of 0.39 μB per formula unit (μ₀M = 0.108 T). Spins are parallel out to 2.44 Å, and opposed in all of the Ni2–V pairs at 2.47 Å and in none of the Ni2–Ni2 pairs at 3.45 Å. That leaves out the Ni atoms with smaller moments. The moments within atomic spheres, whose radii are about 0.4 of each atom's shortest bond and so grow with it, are V 0.59, Ni1 0.24, Ni2 −0.30 μB. r²SCAN gives smaller moments or none. These came from a start with parallel high spins in HSEsol, which ended 7 meV per atom below its run from r²SCAN's state, before any atom moved. Opposed spins of that size weren't tried, so they may lie lower.", "The d or f electrons can settle in several states. Started with a U on them, they end 7 meV per atom lower than from the usual start, before HSEsol moves any atom, and that state is given. The U itself isn't in the result. In a metal so small a difference may come from the coarse k-mesh, so the other state may be the lower. In a magnetic alloy or element, HSEsol has several states of the d orbitals, and one of lower symmetry may lie below this one. In our tests in HSE06 one did in four of eight such metals, by 0.04 to 0.21 eV per atom.", "r²SCAN had relaxed the crystal to 10.85 Å³ per atom.", "Band gap (HSEsol): none, so it is a metal."], "on_the_method": {"caveats": ["The U itself isn't in the result. In a metal so small a difference may come from the coarse k-mesh, so the other state may be the lower. In a magnetic alloy or element, HSEsol has several states of the d orbitals, and one of lower symmetry may lie below this one. In our tests in HSE06 one did in four of eight such metals, by 0.04 to 0.21 eV per atom."]}}, "run_times": {"this_calculation": ["r²SCAN single point, 15 runs: from 4 s (4 atoms, 800 k-points, light settings) to 17 s (4 atoms, 5,488 k-points, spin-polarised) on 4 vCPUs (AMD EPYC), summing to 1.8 min.", "r²SCAN single point (8 atoms, 500 k-points, spin-polarised, light settings): 7 s on 16 vCPUs (AMD EPYC).", "r²SCAN relaxation (4 atoms, 864 k-points, 6 steps): 7 s on 4 vCPUs (AMD EPYC).", "r²SCAN relaxation (4 atoms, 4,800 k-points, 7 steps): 10 s on 16 vCPUs (AMD EPYC).", "HSEsol single point, 3 runs (4 atoms, 600 k-points): from 61 s to 2.5 min (spin-polarised) on 16 vCPUs, summing to 5.6 min.", "HSEsol relaxation, 3 runs (4 atoms, 600 k-points, 5 steps): from 2.2 min to 17 min (spin-polarised) on 16 vCPUs, summing to 27 min.", "Together these used 9.0 vCPU-hours."]}}